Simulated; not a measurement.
{"formula": "B6O", "space_group": "R-3m", "property": "relaxed structure and ground state", "method": {"name": "LDA", "program": "dft", "in_general": "The crystal is relaxed with density functional theory in a plane-wave PAW code, using LDA, the local density approximation, with spin. DFT starts from a learned potential's guess (PET-MAD or PET-OMat) where that lies near the starting structure, and from the starting structure too where the guess goes far. A few collinear magnetic orders are tried wherever a moment survives, and the relaxation keeps the starting symmetry unless such an order lowers it. All this is at 0 K, for perfectly ordered crystals, without zero-point energy, spin–orbit coupling, a Hubbard U or long-range dispersion forces.", "caveats": ["Its PAW files were made for PBE, and in tests two programs' LDA formation energies typically differed by 0.01 eV per atom, and by 0.02 in oxides."]}, "structure": {"cell": {"a": 5.325, "c": 12.147}, "sites": [["B", "18h", 0.1103, 0.8897, 0.3876], ["B", "18h", 0.1579, 0.8421, 0.1403], ["O", "6c", 0, 0, 0.1217]], "relaxed_in": "LDA", "starting_structure": "a measured one from the Crystallography Open Database", "before_relaxation": {"space_group": "R-3m", "cell": {"a": 5.374, "c": 12.331}, "sites": [["B", "18h", 0.1123, 0.8877, 0.3877], ["B", "18h", 0.152, 0.848, 0.138], ["O", "6c", 0, 0, 0.125]]}}, "values": {"volume_Å3_per_atom": 7.1, "density_g_per_cm3": 2.7, "formation_energy_eV_per_atom": -0.799, "band_gap_eV": 2.0, "least_direct_gap_eV": 2.0, "magnetic_order": "none"}, "measured": ["Measured at an unlisted temperature: a = 5.374 Å and c = 12.331 Å (AIP Conference Proceedings 231, 201, 1991; COD 1540089). The relaxed volume is 3.3% smaller. In the measured cell, the relaxed fractional coordinates put every atom within 0.07 Å of its measured place."], "notes_on_the_results": {"notes": ["Relaxed B₆O: space group R-3m, 14 atoms in the primitive cell, 7.10 Å³ per atom, 2.70 g/cm³", "Neighbours: B1 has 6 B (1 at 1.68, 4 at 1.76 and 1 at 1.79 Å). B2 has 1 O at 1.47 Å and 5 B (2 at 1.74, 2 at 1.76 and 1 at 1.79 Å). O has 3 B at 1.47 Å.", "Formation energy: −0.799 eV per atom, from α-rhombohedral B (space group R-3m) and O₂ molecules.", "Magnetism: no moments survive from a start with parallel spins.", "Band gap (LDA): 2.00 eV, direct, at the zone-boundary point k = (0, 0, 1.5). Here k is in the reciprocal axes of the conventional cell."]}, "run_times": {"this_calculation": ["LDA single point, 2 runs (14 atoms): 4 s (432 k-points) and 9 s (98 k-points, spin-polarised) on 4 vCPUs (AMD EPYC).", "LDA relaxation (14 atoms, 98 k-points, 7 steps): 9 s on 4 vCPUs (AMD EPYC).", "LDA single point with band energies, 2 runs (14 atoms, 108 k-points): 5 s (bands at 8 k-points) and 8 s (bands at 66 k-points) on 4 vCPUs (AMD EPYC).", "Together these used 2.3 vCPU-minutes."]}}